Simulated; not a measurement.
{"material": "amorphous Ge₂₇Se₇₃", "family": "infrared chalcogenide glasses", "design": {"base": "Se", "second": "Ge", "second_percent": 27, "third": null, "third_percent": 0, "fourth": null, "fourth_percent": 0}, "nominal_atomic_percent": {"Ge": 27.0, "Se": 73.0}, "method": "One cell of this glass, which learned potentials quenched from the melt and DFT then relaxed. One cell's values scatter about the glass's. The melts were cooled under a load, which was chosen to bring six trial glasses near their measured densities. So fast a quench leaves more disorder than a real glass has, and the composition may really crystallise or unmix. VASP then calculated the cells in r²SCAN+rVV10 at one k-point, without spin. A cell counts as relaxed if no force is over 0.15 eV/Å. A learned potential proposes how the ions follow a strain or a field, and directions in which it slides are pinned. That can leave one cell's modulus a fifth too high. The moduli are Voigt's averages, an upper bound. Neighbours are counted within 0.4 Å of the sum of their covalent radii but not across four-membered rings, and their means are over the atoms. The mean bond length averages each kind of bond's median. The formation energy is from the elements' crystals and molecules, whose runs had their own cutoff and k-meshes, with no correction. The electrons' responses are plain r²SCAN's. The spectrum is of independent electrons on a finer mesh, with the empty bands raised by HSE06's shift. Tauc's line is fitted where α is 100,000 to 400,000 per cm. The index is at 1550 nm, from that spectrum alone. The index leaves out the defects' absorption, below the Tauc gap or under 0.25 eV in r²SCAN. A nearly gapless cell's index can be a fifth from the others'.", "check_against_measurements": {"summary": "Against measurements on chalcogenide films and glasses, this method's mean error, and its root-mean-square error in a change, were: density 3% low and 4% (32 cases, and 1 with no value); Young's modulus 14% low and 20% (32 cases); index 7% high and 11% (18 cases); dielectric constant κ 4% high and 24% (8 cases, and 2 with no value); Tauc gap 22% low and 29% (27 cases). Over amorphous materials of all sorts, they were 1% high and 2% for 50 bond lengths, and 1% high and 13% for 53 coordination numbers. Between like materials the Tauc gap did no better than predicting no change. There were too few cases to judge dielectric constant κ. No formation energy or thermal conductivity was compared.", "properties": {"density": {"bar": "met", "least_change_taken_as_resolved": "10%"}, "Young's modulus": {"bar": "missed, with an error in a change of 20%, against a bar of 13% and 44% for predicting no change", "least_change_taken_as_resolved": "22%"}, "refractive index": {"bar": "missed, with an error in a change of 11%, against a bar of 3.5% and 22% for predicting no change", "least_change_taken_as_resolved": "13%"}, "mean bond length": {"bar": "missed, with an error in a change of 2.7% among films, against a bar of 2% and 22% for predicting no change", "least_change_taken_as_resolved": "4%"}, "mean coordination number": {"bar": "missed, with an error in a change of 13% (15% among films), against a bar of 10% and 69% for predicting no change", "least_change_taken_as_resolved": "17%"}}, "failed": {"Tauc gap, between like materials": "an error in a change of 29%, against a bar of 9% and 24% for predicting no change"}}, "atoms_in_the_cell": {"Ge": 27, "Se": 73}, "density_g_per_cm3": 4.05, "youngs_modulus_gpa": 13.702, "mean_coordination": 2.54, "mean_bond_length_angstrom": 2.374, "formation_energy_ev_per_atom": -0.165, "static_dielectric_constant": 7.193, "refractive_index": 2.384, "tauc_gap_ev": 1.768, "bulk_modulus_gpa": 11.578, "shear_modulus_gpa": 5.259, "electronic_dielectric_constant": 5.618, "hse06_gap_between_levels_at_gamma_ev": 2.188, "failures": [], "structure_from_the_learned_potential": {"cubic_cell_side_angstrom": 14.705, "positions_angstrom": {"Ge": [[1.974, 9.501, 0.983], [12.136, 7.678, 12.402], [0.628, 11.548, 6.236], [5.957, 4.706, 4.227], [7.319, 13.111, 2.69], [3.867, 7.187, 14.075], [13.391, 13.413, 4.868], [7.041, 10.132, 10.767], [9.273, 6.962, 14.451], [0.755, 5.018, 3.472], [8.92, 10.201, 7.765], [6.721, 14.059, 10.622], [9.915, 12.898, 5.366], [12.873, 11.109, 11.497], [6.037, 5.391, 0.628], [8.62, 6.039, 4.915], [0.911, 0.936, 14.218], [3.712, 0.472, 8.716], [14.324, 8.113, 9.915], [11.26, 1.682, 4.535], [11.873, 5.007, 3.551], [2.12, 9.088, 7.323], [9.228, 1.611, 11.752], [1.998, 1.937, 10.774], [14.595, 12.139, 14.453], [12.043, 14.299, 13.108], [3.092, 6.025, 5.795]], "Se": [[4.891, 0.915, 3.474], [11.554, 6.295, 14.246], [7.128, 2.629, 12.204], [4.061, 8.099, 6.406], [8.612, 7.104, 12.182], [5.028, 12.61, 2.283], [9.284, 6.652, 7.113], [2.612, 6.45, 3.541], [6.59, 7.002, 4.139], [10.263, 6.736, 3.359], [11.488, 9.887, 12.988], [2.581, 11.409, 7.572], [1.722, 13.541, 0.333], [0.125, 9.208, 6.064], [10.292, 8.689, 6.566], [14.486, 7.625, 12.219], [2.702, 0.474, 6.538], [6.614, 10.507, 7.202], [9.853, 0.499, 6.0], [13.658, 6.539, 3.596], [0.24, 3.276, 9.87], [8.683, 12.55, 0.784], [6.604, 8.335, 12.3], [4.083, 14.017, 5.051], [0.352, 11.657, 12.209], [14.434, 10.201, 1.092], [7.714, 10.509, 0.25], [5.665, 9.342, 9.018], [8.838, 0.168, 9.918], [2.904, 9.962, 3.168], [8.029, 3.764, 4.908], [8.335, 4.932, 0.64], [13.367, 1.632, 9.161], [10.735, 3.377, 11.241], [1.109, 5.343, 6.904], [10.162, 12.198, 7.594], [5.529, 7.676, 0.993], [6.597, 12.105, 11.999], [13.49, 0.958, 4.254], [10.265, 2.049, 2.413], [9.065, 8.824, 1.291], [11.634, 13.102, 11.089], [12.471, 13.009, 0.325], [11.48, 3.816, 5.577], [13.66, 12.929, 7.174], [0.612, 4.083, 1.288], [12.097, 3.394, 1.786], [7.225, 0.694, 3.397], [5.04, 3.895, 2.172], [0.768, 3.578, 5.365], [1.886, 7.804, 9.296], [4.571, 4.208, 6.068], [2.474, 2.302, 13.082], [11.445, 2.911, 9.055], [9.996, 0.621, 13.77], [13.279, 10.184, 9.342], [7.979, 11.781, 4.565], [13.741, 1.252, 12.817], [5.613, 13.784, 8.531], [1.069, 1.797, 1.714], [9.273, 9.93, 10.079], [4.727, 5.116, 13.329], [3.412, 10.576, 14.078], [11.583, 12.264, 3.845], [3.972, 2.644, 9.622], [0.719, 12.524, 4.078], [3.515, 8.91, 12.433], [5.894, 0.65, 12.44], [5.141, 10.274, 2.679], [11.163, 7.01, 10.271], [1.74, 7.193, 0.418], [1.95, 14.374, 10.125], [13.039, 6.348, 9.021]]}}, "structure_relaxed_by_dft": {"cubic_cell_side_angstrom": 14.686, "positions_angstrom": {"Ge": [[1.972, 9.517, 1.053], [12.162, 7.58, 12.424], [0.617, 11.492, 6.293], [5.964, 4.715, 4.176], [7.328, 13.109, 2.601], [3.807, 7.182, 14.053], [13.304, 13.439, 5.041], [7.025, 10.175, 10.761], [9.264, 6.909, 14.422], [0.765, 5.039, 3.449], [8.89, 10.235, 7.739], [6.788, 14.144, 10.548], [9.751, 13.079, 5.443], [12.822, 11.017, 11.513], [5.987, 5.385, 0.59], [8.625, 6.11, 4.853], [0.826, 0.943, 14.159], [3.83, 0.396, 8.64], [14.352, 8.045, 9.915], [11.249, 1.766, 4.715], [11.851, 5.066, 3.555], [2.184, 9.032, 7.334], [9.241, 1.715, 11.824], [1.957, 1.641, 10.701], [14.589, 12.128, 14.441], [11.985, 14.238, 13.046], [3.128, 5.989, 5.793]], "Se": [[4.861, 0.891, 3.443], [11.537, 6.161, 14.229], [7.106, 2.717, 12.169], [4.122, 8.062, 6.397], [8.567, 7.095, 12.163], [5.099, 12.52, 2.049], [9.299, 6.74, 7.05], [2.628, 6.478, 3.545], [6.564, 7.033, 4.111], [10.252, 6.806, 3.276], [11.465, 9.775, 13.008], [2.621, 11.359, 7.57], [1.726, 13.568, 0.275], [0.184, 9.141, 6.078], [10.312, 8.781, 6.514], [14.512, 7.593, 12.24], [2.752, 0.348, 6.491], [6.574, 10.468, 7.211], [9.713, 0.677, 6.137], [13.666, 6.572, 3.594], [0.369, 2.481, 9.082], [8.872, 12.469, 0.863], [6.623, 8.422, 12.384], [4.166, 13.917, 5.002], [0.315, 11.624, 12.189], [14.403, 10.231, 1.149], [7.905, 10.564, 14.616], [5.639, 9.326, 9.044], [8.935, 0.292, 9.958], [2.881, 10.083, 3.23], [8.071, 3.819, 4.81], [8.294, 4.901, 0.631], [12.994, 1.341, 9.115], [10.764, 3.477, 11.341], [1.126, 5.365, 6.914], [9.965, 12.338, 7.661], [5.463, 7.667, 0.989], [6.57, 12.197, 11.925], [13.497, 1.071, 4.833], [10.401, 1.934, 2.52], [8.937, 8.79, 1.207], [11.443, 12.928, 11.13], [12.481, 13.04, 0.329], [11.424, 3.97, 5.628], [13.578, 12.756, 7.304], [0.626, 4.102, 1.252], [12.151, 3.381, 1.874], [7.209, 0.768, 3.121], [5.023, 3.875, 2.148], [0.792, 3.611, 5.353], [1.945, 7.72, 9.294], [4.62, 4.183, 6.042], [2.307, 2.349, 12.954], [11.342, 2.989, 9.119], [10.018, 0.664, 13.804], [13.262, 10.099, 9.356], [7.809, 11.962, 4.653], [13.763, 1.081, 12.559], [5.872, 13.946, 8.345], [0.83, 1.772, 1.682], [9.246, 9.903, 10.048], [4.634, 5.096, 13.29], [3.5, 10.541, 14.192], [11.445, 12.484, 3.911], [3.795, 2.625, 9.508], [0.619, 12.544, 4.157], [3.447, 8.967, 12.456], [5.839, 0.757, 12.31], [5.147, 10.287, 2.837], [11.21, 6.962, 10.282], [1.688, 7.222, 0.464], [2.427, 14.039, 10.275], [13.078, 6.258, 9.042]]}}, "run_times": ["melt and quench on a learned NEP in LAMMPS, and an anneal on PET-MAD-S 1.6, 6 runs (100 atoms): 756 to 810 s each on 4 vCPUs (AMD EPYC, Intel Xeon).", "r²SCAN+rVV10 relaxation in VASP, 6 runs (100 atoms): 324 to 1,187 s each on 16 vCPUs (AMD EPYC, Intel Xeon).", "r²SCAN response to a field in VASP, 4 runs (100 atoms): 1,143 to 2,182 s each on 16 vCPUs (AMD EPYC, Intel Xeon).", "r²SCAN+rVV10 force constants in VASP, 4 runs (100 atoms): 451 to 739 s each on 16 vCPUs (AMD EPYC, Intel Xeon).", "r²SCAN+rVV10 elastic constants in VASP, 6 runs (100 atoms): 774 to 1,617 s each on 16 vCPUs (AMD EPYC, Intel Xeon).", "HSE06 levels in VASP, 4 runs (100 atoms): 149 to 304 s each on 16 vCPUs (AMD EPYC, Intel Xeon).", "r²SCAN optical spectrum in VASP, 4 runs (100 atoms): 479 to 614 s each on 16 vCPUs (AMD EPYC, Intel Xeon)."]}